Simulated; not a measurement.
{"formula": "CoNi2Sb6", "space_group": "P-31m", "property": "optical response and colour of a metal", "method": {"name": "r²SCAN", "program": "dft", "known_error": "In our tests on 21 metals, its reflectance near 633 nm missed the measured one by 4 percentage points in the median, but by 19 to 28 in copper, TiN and AuAl₂, and in an earlier test by 38 in VN."}, "notes": ["The spectrum is that of independent particles, without local fields or spin–orbit coupling. The free electrons' damping isn't calculated, but taken as 0.1 eV. The transitions between bands are smeared by 0.1 eV, and their lifetimes, which would smooth peaks and dips, are left out.", "A reflectance is a flat surface's at normal incidence, and the colour is that of its mirror reflection in daylight. They and ε are means over polarisations. The film is free-standing and has that mean ε, and the sunlight is AM1.5G. The sphere is far smaller than the wavelength, and a value for a range is a mean over photon energy.", "The lowest plasmon is taken as the first energy at which ε₁ rises through zero with an ε₂ under 2, or under 5 if that zero is sharp. The strongest peak of energy loss can lie far higher. Over 8 eV ε₁ often grazes zero, so the plasmon can be many eV wide, and another zero could have counted. Its energy hasn't been tested against measurement.", "The remaining notes are on the crystal's structure and ground state.", "r²SCAN puts the magnetic metals Cr, Fe and Co too low in energy beside many of their compounds, so one that has been made can seem unstable, most of all where that element is among its competing phases."], "values": {"unscreened_plasma_energy_of_free_electrons_eV": 3.28, "least_unscreened_plasma_energy_over_polarisations_eV": 2.54, "polarisation_of_plasmon_and_onset": "along c", "lowest_plasmon_eV": 16.78, "interband_onset_eV": null, "reflectance_percent": {"450 nm": 67, "550 nm": 67, "633 nm": 66, "650 nm": 66}, "permittivity_at_633_nm": {"ε1": 2.4, "ε2": 50}, "interband_ε2": {"0.5 eV": 14, "0.75 eV": 20, "1 eV": 24, "1.25 eV": 31, "1.5 eV": 50, "2 eV": 49, "3 eV": 21, "5 eV": 6.0}, "colour_CIELAB": {"L*": 86, "a*": 0, "b*": 0, "C*": 0}, "sunlight_absorbed_by_an_opaque_piece_percent": 37, "daylight_through_a_10_nm_film_percent": 9, "width_of_hyperbolic_range_eV": 0.1, "absorption_of_a_small_sphere_in_water_um2_per_um3": {"400 to 700 nm": 7.9, "700 to 1350 nm": 1.9}, "mean_interband_ε2_from_800_to_2500_nm": 28}, "structure": {"cell": {"a": 6.55, "c": 5.032}, "sites": [["Co", "1a", 0, 0, 0], ["Ni", "2d", "1/3", "2/3", 0.5], ["Sb", "6k", 0.3421, 0, 0.2392]], "relaxed_in": "r²SCAN", "starting_structure": "a calculated one from the Alexandria database"}, "ground_state": {"method": "r²SCAN", "program": "dft", "energy_above_hull_meV_per_atom": 59, "magnetic_order": "none"}, "notes_on_the_results": {"notes": ["The free electrons' plasma energy is 3.28 eV (2.5 across c and 4.4 along c). The plasmon is given for light polarised along c, where the crystal conducts best. That polarisation's ε₁ first rises through zero at 0.74 eV, but with an ε₂ of 17 that is too damped to count as a plasmon. The lowest zero that is sharp, or has little loss, is the plasmon at 16.78 eV.", "Up to 8 eV, the mean ε₂ of the transitions between bands has local peaks of 57 at 1.7 eV and 5.8 at 6.2 eV. For light polarised along c, the ε₂ of the transitions between bands is already over 1 at 0.3 eV, the lowest energy that is looked at, so no onset is given. A clear window, in which it stays under 1 just above the plasmon, is looked for only where the plasmon lies under 5 eV.", "At 633 nm, depending on the polarisation, it reflects 68% across c and 64% along c, a contrast of 4 points.", "The absorption of a small sphere of it in water has no strong, clear peak between 0.5 and 5 eV, but rises to 80 μm² per μm³ by 5 eV. The sphere's plasmon needs ε₁ near −3.5 and a small ε₂.", "From 0.43 eV to 0.53 eV the crystal is hyperbolic: ε₁ is negative for one polarisation and positive for another, and in both larger in size than ε₂. The loss matters least at 0.47 eV, where ε is 25 + 17i across c and −47 + 33i along c. Its lower end is set by the positive ε₁, and just beyond it ε is 16 + 18i across c. Its upper end is set by the negative ε₁, and just beyond it ε is −28 + 28i along c."]}, "run_times": {"this_property": ["r²SCAN single point with independent-particle optics (9 atoms, 324 k-points, 142 bands, k·p interpolation between the k-points): 1.9 min on 4 vCPUs (AMD EPYC)."]}}